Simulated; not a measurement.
{"fragment": "SiH3SiH2SiH2", "formula": "Si3H7", "covered_by": "CO*, 4 in the cell, or 3.4 a nm²", "face": "CoSi(100)", "about": "Part of a network of reactions for the thermal atomic layer deposition of CoSi on itself. The slab was cut from the crystal at rev-vdW-DF2's lattice (a = 4.419 Å), and is 7.5 Å thick, with its lowest 50% of atoms held and Co and Si outermost. In rev-vdW-DF2 it had the lowest surface energy, by only 1 to 3%, of 29 endings of 6 low-index faces that aren't polar, each in its smallest cell, at chemical potentials midway between those of the film's equilibria with its two neighbouring solids. In rev-vdW-DF2's tests of this slab with Cl, CO and an adatom, a finer k-mesh than the energies' moved an energy of adsorption by up to 0.008 eV (0.5%), a wider cell (where the site was the same) by 0.005 eV (0.3%), and more held layers by 0.01 eV (0.7%), where the percentages are of those energies' mean size. The clean slab has no moment in rev-vdW-DF2, but r²SCAN+rVV10 has a magnetic state that is 20 meV an atom lower, which isn't used.", "method": "Plane-wave PAW DFT in our DFT code. rev-vdW-DF2 made the structures and vibrations, from starts that learned potentials proposed, and r²SCAN+rVV10, optB88-vdW and RPBE are single points on those structures. optB88-vdW is close kin to rev-vdW-DF2, so their agreement shows little. RPBE has no dispersion, so it binds large fragments too weakly, to the slab and to each other. A star marks what is adsorbed. Energies are electronic, with no zero-point energy unless they say so. PET-MAD ran with D3 dispersion. The slab is Co48Si48, with its lowest 48 atoms held, in a cell of 1.17 nm² by 25 Å, with a dipole correction. Its k-mesh is 2×2 shifted for structures and 3×3 for energies, which are extrapolated from a Gaussian smearing of 0.2 eV. Each energy had a search for lower electronic states. rev-vdW-DF2's also tested for a magnet, and the other methods have spin only where it found one. In a bond or a structure the slab's atoms are marked (s) and the layer's (l), and z is from the slab's highest atom under the layer alone. Atoms count as bonded within 1.22 times the sum of their covalent radii plus 0.1 Å, and hollows of different stacking aren't told apart. Wavenumbers are with the slab held still, so by the reduced mass the stretch of a bond to one of its atoms is too low, by up to about half where that atom is much the lighter. The layer is held still too, so the stretch of a heavy atom's bond to one of its light atoms can be several times too low. The layer's copies are spectators, and whatever the equation names is added to them. Every structure has that same count, which stay whole on the slab but are arranged anew, and its energy is taken against the layer alone, as its own search arranged it, which needn't be the lowest way. What is added can squeeze the spectators into the rest of a small cell, which can cost more than on a wide face at this coverage. Only a metal atom that is added, bare or in a complex, may bond to spectators, and not if one of its ligands is their like. Any other bond to one counts as another species, and so as another step. Whether such a layer would form, or last at a process's temperature, isn't tested here.", "the_layer_alone_in_rev-vdW-DF2": {"copies_by_their_bonds": {"C to 1 Co": 4}}, "known_errors": ["Against 9 binding energies of H, O and small molecules on Ru, Rh and Ir, derived from measurements, the mean absolute error was 0.33 eV (29% of the mean size) in rev-vdW-DF2, 0.49 (43%) in r²SCAN+rVV10, 0.33 (29%) in optB88-vdW and 0.29 (25%) in RPBE. In rev-vdW-DF2, all of them were too strong. RPBE's error is mostly that of NH₃ and two alkanes, which it binds too weakly or not at all. In rev-vdW-DF2, 7 differences between them of over 0.2 eV (0.61 on average) were 25% off, and 100% had the right sign. So rev-vdW-DF2 missed our pass mark (0.2 eV and 25%, with differences under 50% off and 85% right in sign). Trends between faces are barely tested. No measured case had a halogen, a precursor or a large ligand, or was on Mo or a compound.", "That check is of clean faces. Among spectators only two values were checked, water's binding among O on Ru and CO's barrier to burning among O on Rh (with 0.44 of a layer, against the measured 0.5), and the mean absolute error was 0.18 eV (20% of the mean size) in rev-vdW-DF2, 0.33 (37%) in r²SCAN+rVV10, 0.18 (21%) in optB88-vdW and 0.27 (30%) in RPBE. These are too few for a pass.", "A lower arrangement may exist. A fragment that is no step's reactant has seldom had such a start.", "Of 161 random states and tops on covered faces, a search twice as long from another seed found one lower by over 0.1 eV for 29 (18%), by 1.12 eV at most, and only a higher one for 25. It found one for 1 of the 2 that had none.", "In 14 random cases with no spin in the narrower cells, VASP's r²SCAN+rVV10 gave the saddles' heights over their two ends within 0.008 eV of this program's on average (1.0% of their mean size), and 0.04 eV at worst."], "search": "The learned potential PET-MAD relaxed 68 starts, and then 32 changes to the lowest. One more had DFT's state on the clean face, held while the spectators settled. Some were set aside, as it broke up (10 starts); it bonded to a spectator (8 starts). Another learned potential relaxed the lowest again. DFT relaxed 4 of the proposed structures.", "reaction": "3 SiH4(g) → SiH3SiH2SiH2* + 2.5 H2(g)", "its_energy_eV": {"clean": {"rev-vdW-DF2": -3.41, "r²SCAN+rVV10": -3.95, "optB88-vdW": -2.95, "RPBE": -2.03}}, "in_rev-vdW-DF2": {"bonded": "Si to 2 Co and 2 Si; Si to 1 Co and 1 Si (×2); H to 1 Co", "bonded_on_the_clean_face": "Si to 2 Co and 2 Si; H to 1 Co (×3); Si to 1 Co and 1 Si (×2)", "bonds_to_the_slab_Å": {"Si1–Co(s)": [2.26, 2.38], "Si1–Si(s)": [2.75, 2.84], "Si4–Co(s)": [2.25], "Si4–Si(s)": [2.51], "Si7–Co(s)": [2.29], "Si7–Si(s)": [2.45], "H8–Co(s)": [1.53]}, "own_bonds_Å": {"Si1–H2": 1.5, "Si1–H3": 1.5, "Si1–Si4": 2.82, "Si4–H5": 1.5, "Si4–H6": 1.49, "Si4–Si7": 2.67, "Si7–H8": 1.77, "Si7–H9": 1.49, "Si7–H10": 1.49}, "bader_charge_e": 0.42, "bader_charges_e": {"Si1": 1.51, "Si4": 1.4, "Si7": 1.61}, "work_function_eV": {"the_layer_alone": 5.53, "with_it": 5.33}, "wavenumbers_cm-1": "80 119 162 169 210 262 281 306 323 380 435 446 472 548 557 585 611 625 693 883 909 952 967 1783 2086 2119 2130 2133 2155 2163", "to_the_nearest_spectators_Å": ["H3–C(l) 2.59", "H6–C(l) 2.73", "H9–O(l) 3.06"], "structure_Å": "Si1 0.00 0.00 1.41; H2 0.17 -1.08 2.43; H3 0.38 1.25 2.14; Si4 -2.75 0.27 1.99; H5 -2.09 0.93 3.17; H6 -3.52 -0.89 2.51; Si7 -4.40 2.36 2.02; H8 -5.05 3.88 1.39; H9 -5.48 1.90 2.94; H10 -3.33 3.07 2.77; Co(s) 0.74 -0.45 -0.80; Si(s) -0.33 1.79 -0.77; Si(s) -0.87 -2.09 -0.16; Co(s) -1.75 0.08 -0.02; Si(s) -3.94 1.12 -0.05; Co(s) -4.96 3.28 -0.01; C(l) 1.53 3.53 1.69; C(l) -4.92 -3.11 1.76; O(l) -8.04 0.22 2.92"}, "doubts": ["Some of these results are doubtful; see the notes after them."], "notes_on_the_results": {"doubts": ["In rev-vdW-DF2 1 of 3 starts of SiH3SiH2SiH2* on the clean face didn't stay as they were. The lowest of those became SiH3SiHSiH2* + H*, 0.14 eV above the given state, which may be short-lived."]}, "run_times": ["a search for a fragment's layers with the learned potential PET-MAD (132 atoms): 5,881 s on 16 vCPUs (AMD EPYC).", "anneals by molecular dynamics, and relaxations with a learned potential, and not DFT (104 atoms): 109 s on one shared H100.", "relaxations with a learned potential, and not DFT, 2 runs (104 to 114 atoms): 1 s each on one shared H100.", "rev-vdW-DF2 relaxation of a slab in our DFT code, 8 runs (104 to 114 atoms): 69 to 458 s each on 16 vCPUs (AMD EPYC, Intel Xeon).", "rev-vdW-DF2 single point on a slab in our DFT code, with a search for lower electronic states, 3 runs (104 to 114 atoms): 33 to 728 s each on 16 vCPUs (AMD EPYC).", "a search for a fragment's poses with the learned potential PET-MAD (106 atoms): 1,132 s on 16 vCPUs (AMD EPYC).", "a search for a fragment's poses among spectators with the learned potential PET-MAD (114 atoms): 635 s on 16 vCPUs (Intel Xeon).", "a search for spectators' places around a held fragment with the learned potential PET-MAD (114 atoms): 161 s on 16 vCPUs (AMD EPYC).", "r²SCAN+rVV10 single point on a slab in our DFT code, with a search for lower electronic states, 2 runs (104 to 114 atoms): 232 to 666 s each on 16 vCPUs (AMD EPYC, Intel Xeon).", "optB88-vdW single point on a slab in our DFT code, with a search for lower electronic states, 2 runs (104 to 114 atoms): 113 to 134 s each on 16 vCPUs (AMD EPYC, Intel Xeon).", "RPBE single point on a slab in our DFT code, with a search for lower electronic states, 2 runs (104 to 114 atoms): 71 to 135 s each on 16 vCPUs (AMD EPYC, Intel Xeon).", "rev-vdW-DF2 force constants of an adsorbate by finite differences in our DFT code, 2 runs (114 atoms): 398 to 475 s each on 16 vCPUs (AMD EPYC)."]}